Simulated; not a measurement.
{"formula": "Rb3Ho(PO4)2", "space_group": "P-3m1", "property": "refractive index and optical absorption", "method": {"name": "r²SCAN by independent particles, moved to HSE06's gap, without excitons, local fields, phonons or spin–orbit coupling", "program": "our DFT code", "known_error": "We have no test with 4f electrons held in the core, and in our tests on 54 other crystals with direct gaps over 1.2 eV, it missed the refractive index measured below the gap by 3% on average."}, "notes": ["The 4f electrons of Ho are held in the core, so every transition from or to them is missing, and the real crystal can absorb light below these onsets.", "The onsets share the error of HSE06's gap. In our tests on 19 crystals other than halides to which it gave over 6 eV, HSE06 missed the measured gap, mostly an edge of absorption, by 0.65 eV on average, and was usually too narrow.", "The remaining notes are on the crystal's structure and ground state.", "Ho is calculated as trivalent, with its 4f electrons held in the core, so their moment and levels are left out. Its PAW file is pslibrary's, regenerated with an added f projector that was set by agreement with VASP.", "The gap in r²SCAN is usually too narrow, but the 4f levels that are left out, above all Pr's and Tb's, can really lie inside a wide gap, and make the real one narrower still."], "structure": {"cell": {"a": 5.684, "c": 8.075}, "sites": [["Rb", "1a", 0, 0, 0], ["Rb", "2d", "1/3", "2/3", 0.2494], ["Ho", "1b", 0, 0, 0.5], ["P", "2d", "1/3", "2/3", 0.7253], ["O", "2d", "1/3", "2/3", 0.9128], ["O", "6i", 0.1852, 0.8148, 0.6587]], "relaxed_in": "r²SCAN", "starting_structure": "a calculated one from the Alexandria database"}, "values": {"refractive_index_at_long_wavelengths": 1.62, "electronic_permittivity": 2.62, "refractive_index_at_589_nm": 1.63, "refractive_index_at_589_nm_by_polarisation": {"across c": 1.64, "along c": 1.63}, "birefringence_at_long_wavelengths": 0.01, "birefringence_at_589_nm": 0.011, "abbe_number": 69, "onset_of_direct_absorption_at_1_per_μm_eV": 7.29, "onset_above_band_gap_eV": 0.76, "onset_of_direct_absorption_at_10_per_μm_eV": 7.73, "direct_absorption_at_589_nm_per_μm": 0, "efficiency_of_an_ideal_solar_cell_0.5_μm_thick_by_direct_absorption_percent": 0.0}, "ground_state": {"method": "r²SCAN", "program": "our DFT code", "energy_above_hull_meV_per_atom": 0, "magnetic_order_without_4f_moments": "none"}, "notes_on_the_results": {"notes": ["Every transition is moved up by 0.99 eV, which makes the least direct gap 6.70 eV, as in HSE06. The band gap in HSE06 is 6.53 eV, and without phonons nothing is absorbed between the two.", "The transition across r²SCAN's least direct gap, at Γ, is weak: its Kane energy 2|p|²/m is 0.04 eV, as a mean over polarisations (0.06 across c and 0.00 along c). That is summed over the 2 transitions within about 0.03 eV of the lowest. The first transition at that point whose mean Kane energy is 1 eV or more lies 0.60 eV higher.", "Direct absorption that is under 1 per μm, but can still matter in a thick piece, begins at the least direct gap of 6.70 eV.", "Some polarisation reaches 1 per μm at 7.28 eV, and at 7.62 eV all of them do, a spread of 0.34 eV. By axis, it is first reached at 7.28 eV across c and 7.62 eV along c.", "Up to 14 eV, the mean ε₂, smoothed by 0.1 eV, has peaks of 2.2 at 8.4 eV, 2.7 at 9.8 eV and 3.2 at 11.3 eV."]}, "run_times": {"this_property": ["Our DFT code, HSE06 single point with band energies (14 atoms, 36 k-points, bands at 3 k-points): 48 s on 16 vCPUs (Intel Xeon).", "Our DFT code, r²SCAN single point with independent-particle optics (14 atoms, 100 k-points, 103 bands, k·p interpolation between the k-points): 38 s on 4 vCPUs (Intel Xeon).", "Our DFT code, r²SCAN single point with independent-particle optics (14 atoms, 100 k-points, 1 k-point for the optics, 37 empty bands): 14 s on 4 vCPUs (Intel Xeon).", "Together these used 16 vCPU-minutes."]}}